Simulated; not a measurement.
{"formula": "DyNi4As2", "space_group": "P4_2/mnm", "property": "phonon-limited electrical resistivity", "method": {"name": "Harmonic phonons and their coupling to the electrons by linear response in r²SCAN, without spin–orbit coupling, and then the Boltzmann equation, whose result our own script scales to the converged plasma energy", "program": "our DFT code", "known_error": "In our tests it gave 0.35 to 1.6 times the measured resistivities of 37 compounds, and typically 0.85 times, but no crystal in those tests has 4f moments."}, "notes": ["The mesh of phonons stands for a supercell 13 Å wide. The electrons' smearing of 0.4 eV, with which the phonons were calculated, can hide a weak charge-density wave. For the sums over the Fermi surface, the phonons and their coupling were interpolated onto a much denser mesh.", "The resistivity that is given without an axis is the inverse of the conductivity's mean over directions, the mean free path is a mean too, and the plasma energy a root mean square.", "Spin fluctuations are left out, and if they are strong here they would add to the resistivity. The 4f moments of Dy, which would scatter the carriers too, are left out.", "In our tests on 20 superconductors, λ in r²SCAN was typically 1.5 times the value inferred from experiment.", "The remaining notes are on the crystal's structure and ground state.", "Dy is calculated as trivalent, with its 4f electrons held in the core, so their moment and levels are left out. Its PAW file is pslibrary's, regenerated with an added f projector that was set by agreement with VASP."], "caution": "Some of these results are doubtful; see the notes after them.", "structure": {"cell": {"a": 7.201, "c": 3.73}, "sites": [["Dy", "2a", 0, 0, 0], ["Ni", "8i", 0.1538, 0.5876, 0], ["As", "4f", 0.2816, 0.2816, 0]], "relaxed_in": "r²SCAN", "starting_structure": "a calculated one from the Materials Project"}, "values": {"resistivity_300K_microohm_cm": 40, "resistivity_by_axis_300K_microohm_cm": {"a": 56, "c": 25}, "resistivity_rise_300K_percent_per_K": 0.36, "resistivity_77K_microohm_cm": 6.0, "resistivity_of_8nm_wire_along_best_of_three_axes_300K_microohm_cm": 34, "current_weighted_mean_free_path_300K_nm": 4.7, "drude_lifetime_300K_fs": 15, "electronic_thermal_conductivity_by_wiedemann_franz_300K_W_per_m_K": 18, "plasma_energy_eV": 2.8, "plasma_energy_by_axis_eV": {"a": 2.4, "c": 3.6}, "root_mean_square_fermi_speed_1e6_m_per_s": 0.26, "states_of_both_spins_at_fermi_level_per_eV_per_atom": 0.63, "electron_phonon_coupling_lambda": 0.26, "transport_electron_phonon_coupling": 0.29, "phonon_energy_below_which_half_of_the_transport_coupling_lies_meV": 18, "phonon_energy_below_which_half_of_the_resistivity_at_77K_lies_meV": 16}, "ground_state": {"method": "r²SCAN", "program": "our DFT code", "energy_above_hull_meV_per_atom": 5, "magnetic_order_without_4f_moments": "none"}, "notes_on_the_results": {"notes": ["The density of states is averaged over much less than 0.1 eV, and a mean over that range differs from it.", "In μΩ cm, the resistivity is 1207 times the transport coupling, λ_tr, over the square of the plasma energy in eV, times 0.95 for how fully 300 K excites the phonons, and times 0.97 for the rest: the current favours the states that scatter least, and the bands change within kT of the Fermi level. The rise with temperature and the value at 77 K are by Ziman's formula, which at 77 K lay 10 to 80% above the full Boltzmann equation in our tests.", "The wire is a square one along c, the best of three directions at right angles, whose walls scatter every electron diffusely. Wires in other directions may differ: in our two tests on cubic metals, they gave up to 7% more in NiAl, and about twice as much in ReO₃.", "The mean free path isn't scaled to the converged plasma energy, and its convergence with the mesh for the Fermi surface wasn't checked. With an eighth of the points on the mesh for the Fermi surface, the resistivity comes out within 1%, and the wire's differs by under 1%. The full mesh's density of states is within 3% of the converged one. The phonons' own mesh wasn't refined. At q = (0.5, 0, 0) and q = (0.5, 0, 0.5) in the reciprocal axes of the cell that is given, where a distortion would double the primitive cell, the phonons are merely interpolated, so an instability there could be missed."]}, "run_times": {"this_property": ["Our DFT code, r²SCAN single point, 2 runs (14 atoms): 16 s (48 k-points) and 52 s (448 k-points) on 4 vCPUs (Intel Xeon).", "Our DFT code, r²SCAN relaxation (14 atoms, 192 k-points, 2 steps): 12 s on 16 vCPUs (Intel Xeon).", "Our DFT code, r²SCAN DFPT electron–phonon coupling with its ground state, Boltzmann resistivity and Eliashberg equations (14 atoms, 216 k-points, 8-point q-mesh, 4,096-point fine k- and q-mesh): 87 min on 60 vCPUs (Intel Xeon).", "Together these used 87 vCPU-hours."]}}